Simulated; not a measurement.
{"formula": "Ti9Se2", "space_group": "Pbam", "property": "a calculation that gave no result", "of": {"calculation": "a slab", "settings": {"faces": 3, "most_electrons": 2100, "hybrid_electrons": 1200, "states": true, "thickness": 12, "hybrid": false}, "face": "(1 1 0)"}, "method": {"name": "a slab, for the crystal as relaxed in r²SCAN", "program": "dft"}, "notes": ["The remaining notes are on the crystal's structure and ground state.", "r²SCAN can give a metal moments that are too large, or that the real one lacks, and can choose the wrong order."], "caution": "The crystal's structure or ground state is in some doubt; see the notes after the results.", "structure": {"cell": {"a": 6.857, "b": 15.548, "c": 3.439}, "sites": [["Ti", "2a", 0, 0, 0], ["Ti", "4g", 0.1092, 0.4203, 0], ["Ti", "4g", 0.2194, 0.2095, 0], ["Ti", "4h", 0.0992, 0.8598, 0.5], ["Ti", "4h", 0.2165, 0.5555, 0.5], ["Se", "4h", 0.0158, 0.302, 0.5]], "relaxed_in": "r²SCAN", "starting_structure": "a calculated one from the Materials Project"}, "ground_state": {"method": "r²SCAN", "program": "dft", "energy_above_hull_meV_per_atom": 8, "magnetic_order": "antiferromagnetic"}, "notes_on_the_results": {"notes": ["The slab of (1 1 0) gave no values. A run needed more time or memory than it was given.", "The remaining notes are on the crystal's structure and ground state.", "Against the structure on which the magnetic orders were first compared, the lowest one's relaxation strains the crystal by up to 1.1% and shifts atoms by up to 0.05 Å."]}, "run_times": {"this_calculation": ["The learned potential PET-OMat, first guess at the structure, which DFT may not use (44 atoms): 9 s on 4 vCPUs (Intel Xeon).", "The learned potential PET-OMat, screening and relaxations of candidate slabs, 3 runs (at most 96 atoms): from 76 s (1 face) to 2.5 min (5 faces) on 16 vCPUs, summing to 5.2 min.", "r²SCAN relaxation in a fixed cell, with its SCF unconverged (44 atoms, 30 k-points, spin-polarised, cell with vacuum): 34 min on 16 vCPUs (AMD EPYC).", "r²SCAN relaxation in a fixed cell, 3 runs (spin-polarised, cell with vacuum): from 2.1 h (88 atoms, 18 k-points, 7 steps) to 11 h (44 atoms, 30 k-points, 9 steps) on 32 vCPUs (AMD EPYC), summing to 17 h.", "r²SCAN single point (44 atoms, 64 k-points, spin-polarised, cell with vacuum): 70 min on 16 vCPUs (AMD EPYC).", "r²SCAN single point, 3 runs (spin-polarised): from 16 min (44 atoms, 320 k-points) to 3.9 h (88 atoms, 32 k-points, cell with vacuum) on 32 vCPUs (AMD EPYC), summing to 5.8 h.", "r²SCAN single point, with its SCF unconverged, 2 runs (88 atoms, 32 k-points, spin-polarised, cell with vacuum): 7.6 to 15 h each on 32 vCPUs (AMD EPYC).", "r²SCAN single point, out of memory (88 atoms, 32 k-points, spin-polarised, cell with vacuum): 13 s on 32 vCPUs (AMD EPYC).", "Together these used 1502 vCPU-hours."]}}